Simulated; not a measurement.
{"formula": "SnO2", "crystal": "SnO2", "space_group": "P4_2/mnm", "property": "how much a point defect lowers the lattice thermal conductivity", "of": {"defect": "Ga on Sn's site", "site": "2a (0, 0, 0)", "charge": 1, "unpaired_electrons": 0, "guest's_distance_from_that_site_in_r²SCAN_Å": 0.33, "masses_amu": {"Ga": 69.7, "Sn": 118.7}, "1e20_per_cm3_as_percent_of_the_atoms": 0.12}, "series": ["Defects on Sn's site in SnO2, at a charge of +1, as scatterers of heat", "Ga on Sn's site in SnO2, at each charge, as a scatterer of heat", "Ga on Sn's site in different crystals, at a charge of +1, as a scatterer of heat"], "method": {"programs": "VASP 6.6.1 for the forces, phono3py 4.13 for three-phonon scattering and the Boltzmann equation, FourPhonon 1.3 for four-phonon scattering, and our own scripts for the sum over the three lowest branches, isotope scattering (by Tamura's formula), relaxations, force constants and T-matrix", "steps": ["The defect's spin and starting structure were taken from a separate search of ours in VASP, among several structures.", "It was relaxed in r²SCAN in supercells of 72 and 192 sites, and from r²SCAN's structure in HSE06 and in PBEsol in 72, each at that method's own lattice constants, in a uniform background charge. Its distances and stretching constants are given for the large supercell in r²SCAN, and for the small one in the other two.", "In each of those, force constants were calculated for the guest and its first neighbours, and for any far-moved or spin-bearing atoms and their neighbours, by moves of ±0.02 Å, with symmetry used for equivalent atoms. In r²SCAN's small supercell that was done for the nearest 13 atoms, out to about the second neighbours, and every method takes the outer ones' part from there. HSE06 and PBEsol take the change from the small supercell to the large one from r²SCAN. Further out, to about 9 Å, the change in the force constants comes from the defect's strain and the pure crystal's third-order constants.", "Each phonon's rate of scattering is the T-matrix's, which holds to all orders for one defect in an endless crystal (after Mingo and others, 2010). It's averaged over the defect's orientations, multiplied by the concentration, and added to the phonon's other rates. A rate that is given for a frequency is a weighted mean over the phonons within about 12% of it, each scaled to it as the fourth power (or within about 20% and as the square, for the pure crystal's). So near a sharp resonance it can be far from the rate at that very frequency. Mass and bonds interfere, so their separate parts don't add up to the whole. A resonance here is a frequency at which one scattering channel's phase shift rises through an odd multiple of π/2, where that channel scatters as strongly as it can. It may be sharp or very broad, and is counted only if the shift goes on by at least 0.1π before it falls back. The shifts are found with the crystal's spectrum smoothed over about 0.2% of its highest frequency, so a resonance that needs a sharper feature of that spectrum, such as a flat band's edge, isn't counted. In 200 tests on coarser grids of frequencies and wavevectors, 96% gave the same result within 3%. In the others the lowest resonance moved by up to 60%, or was found on only one grid.", "The pure crystal was relaxed in each method, at 0 K and with no thermal expansion. HSE06's was relaxed in r²SCAN with the hybrid's change in the forces and stress added, as found in a supercell of 72 atoms.", "Its harmonic force constants come from moving each atom by ±0.02 Å, in r²SCAN in a supercell of 192 atoms. HSE06's and PBEsol's are those, plus the method's own difference from r²SCAN in 72 atoms. Each supercell has one k-point, away from Γ, and a cutoff of 420 eV. The dipoles' long-range part has VASP's Born charges in PBEsol, and the electronic permittivity in r²SCAN from our DFT code. It's multiplied by 1.06 in HSE06 and 0.89 in PBEsol, as fitted to their distant force constants.", "Its third- and fourth-order constants were fitted to the forces in small, randomly shaken supercells, in r²SCAN and in PBEsol. HSE06 has no fit of its own. It takes r²SCAN's, with the third order multiplied by 1.00, the ratio of the two methods' cubic forces in one shaken supercell.", "The conductivity is the lattice's alone, with three-phonon, four-phonon and natural isotope scattering, and is a mean over directions unless one is named. Relaxation times were summed over a mesh of 7,225 wavevectors, except in the three lowest branches, which our own script summed over 6,000 distinct ones that crowd towards Γ. There the three- and four-phonon rates are interpolated, with the three-phonon ones near Γ calculated on meshes two and four times as fine. For longer waves than were calculated, both are taken to fall as the square of the frequency. What the full solution of the Boltzmann equation adds to the relaxation times' result was taken from a mesh of 1,053 wavevectors, and the tunnelling between branches was added."], "known_error": "This method missed our pass mark against measurements at 300 K. For 11 impurities that give few free carriers, r²SCAN's added thermal resistivity is typically off by a factor of 1.6, either way, where the mark was 1.5. The worst three are off by 2.5 to 3, and the conductivity itself typically by 22%. Of 21 pairs of their samples that differ clearly, 15 are in the right order. A twelfth impurity gave no result. No oxide is in that check. It's much worse for dopants that give free carriers. For five in Si, 3C-SiC and GaN, the measured added resistivity is typically four times r²SCAN's, and can be far more, probably because the carriers' own scattering is left out. So these values aren't those of a crystal with that many free carriers. The change in the force constants is cut off beyond the nearest atoms, in every method alike. Against r²SCAN's own forces for a frozen sound wave, on ten dopants, that put the bonds' part of the scattering off by about 10% in the middle of the acoustic band, and by a typical factor of 1.5 (2.7 at worst) at the lowest frequencies tested, either way. Against published calculations of 12 defects, r²SCAN's added resistivity is within 40% for nine. For three shallow dopants it's about two to four times smaller than theirs, which we haven't explained."}, "results": {"r²SCAN": {"mean_conductivity_at_300_K_without_free_carriers_W_per_m_K": {"pure": 47.4, "1e17 per cm³": 47.4, "1e18 per cm³": 47.1, "1e19 per cm³": 44.5, "1e20 per cm³": 31.6, "1e21 per cm³": 13.6}, "defects_per_cm3_that_lower_it_by": {"a tenth": 1.8e+19, "half": 2.5e+20}, "with_1e20_defects_per_cm3": {"fall_at_300_K_percent": 33, "added_thermal_resistivity_at_300_K_m_K_per_kW": 11, "conductivity_at_300_K_with_part_of_the_scattering_W_per_m_K": {"the change of mass alone": 44.2, "the change of the bonds alone": 30.4}, "other_conductivities_W_per_m_K": {"across c, at 300 K": {"pure": 41.5, "with_defects": 28.7}, "along c, at 300 K": {"pure": 59.2, "with_defects": 37.4}, "at 200 K": {"pure": 80.8, "with_defects": 45.3}, "at 400 K": {"pure": 33.2, "with_defects": 24.4}, "at 600 K": {"pure": 20.8, "with_defects": 16.9}, "with boundaries that limit free paths to 20 nm, at 300 K": {"pure": 12.1, "with_defects": 9.72}, "with boundaries that limit free paths to 100 nm, at 300 K": {"pure": 23.9, "with_defects": 16.4}, "with boundaries that limit free paths to 1000 nm, at 300 K": {"pure": 37.8, "with_defects": 24.1}}, "below_which_half_of_the_heat_is_carried_by_relaxation_times_at_300_K": {"frequency_THz": {"pure": 3.1}, "free_path_nm": {"pure": 80}}, "mean_scattering_rates_of_phonons_at_300_K_per_ns": {"1.5 THz": {"by_the_defects": 2.4, "by_their_mass_alone": 0.13, "by_their_bonds_alone": 2.5, "in_the_pure_crystal": 15}, "2 THz": {"by_the_defects": 9.6, "by_their_mass_alone": 0.46, "by_their_bonds_alone": 11, "in_the_pure_crystal": 26}, "3 THz": {"by_the_defects": 67, "by_their_mass_alone": 3.2, "by_their_bonds_alone": 89, "in_the_pure_crystal": 52}, "4 THz": {"by_the_defects": 69, "by_their_mass_alone": 17, "by_their_bonds_alone": 78, "in_the_pure_crystal": 90}, "6 THz": {"by_the_defects": 100, "by_their_mass_alone": 30, "by_their_bonds_alone": 100, "in_the_pure_crystal": 170}, "8 THz": {"by_the_defects": 99, "by_their_mass_alone": 24, "by_their_bonds_alone": 100, "in_the_pure_crystal": 230}}}, "lowest_resonance": {"frequency_THz": 4.4}, "the_guest's_neighbours": [{"to": "1 O", "distance_Å": 1.87, "stretching_constant_eV_per_Å2": 10.9}, {"to": "1 O", "distance_Å": 1.88, "stretching_constant_eV_per_Å2": 10.3}, {"to": "1 O", "distance_Å": 1.99, "stretching_constant_eV_per_Å2": 6.1}, {"to": "1 O", "distance_Å": 1.99, "stretching_constant_eV_per_Å2": 3.7}, {"to": "1 O", "distance_Å": 2.04, "stretching_constant_eV_per_Å2": 1.8}, {"to": "1 O", "distance_Å": 2.28, "stretching_constant_eV_per_Å2": 0.6}], "Sn's_neighbours_in_the_pure_crystal": [{"to": "6 O", "distance_Å": 2.07, "stretching_constant_eV_per_Å2": 7.8}], "principal_stiffnesses_against_moving_that_atom_alone_eV_per_Å2": {"Ga": [10.6, 21.6, 22.6], "Sn in the pure crystal": [20.3, 25.1, 33.6]}}, "HSE06": {"mean_conductivity_at_300_K_without_free_carriers_W_per_m_K": {"pure": 47.9, "1e17 per cm³": 47.9, "1e18 per cm³": 47.6, "1e19 per cm³": 45.0, "1e20 per cm³": 32.1, "1e21 per cm³": 13.9}, "defects_per_cm3_that_lower_it_by": {"a tenth": 1.8e+19, "half": 2.5e+20}, "with_1e20_defects_per_cm3": {"fall_at_300_K_percent": 33, "added_thermal_resistivity_at_300_K_m_K_per_kW": 10, "conductivity_at_300_K_with_part_of_the_scattering_W_per_m_K": {"the change of mass alone": 44.8, "the change of the bonds alone": 30.8}, "other_conductivities_W_per_m_K": {"across c, at 300 K": {"pure": 41.7, "with_defects": 29.0}, "along c, at 300 K": {"pure": 60.4, "with_defects": 38.3}, "at 200 K": {"pure": 82.1, "with_defects": 46.2}, "at 400 K": {"pure": 33.6, "with_defects": 24.8}, "at 600 K": {"pure": 21.0, "with_defects": 17.1}, "with boundaries that limit free paths to 20 nm, at 300 K": {"pure": 12.4, "with_defects": 9.89}, "with boundaries that limit free paths to 100 nm, at 300 K": {"pure": 24.1, "with_defects": 16.6}, "with boundaries that limit free paths to 1000 nm, at 300 K": {"pure": 38.1, "with_defects": 24.4}}, "below_which_half_of_the_heat_is_carried_by_relaxation_times_at_300_K": {"frequency_THz": {"pure": 3.1}, "free_path_nm": {"pure": 83}}, "mean_scattering_rates_of_phonons_at_300_K_per_ns": {"1.5 THz": {"by_the_defects": 2.3, "by_their_mass_alone": 0.13, "by_their_bonds_alone": 2.4, "in_the_pure_crystal": 14}, "2 THz": {"by_the_defects": 8.7, "by_their_mass_alone": 0.45, "by_their_bonds_alone": 10, "in_the_pure_crystal": 25}, "3 THz": {"by_the_defects": 62, "by_their_mass_alone": 3.0, "by_their_bonds_alone": 91, "in_the_pure_crystal": 51}, "4 THz": {"by_the_defects": 70, "by_their_mass_alone": 17, "by_their_bonds_alone": 78, "in_the_pure_crystal": 90}, "6 THz": {"by_the_defects": 110, "by_their_mass_alone": 31, "by_their_bonds_alone": 100, "in_the_pure_crystal": 170}, "8 THz": {"by_the_defects": 100, "by_their_mass_alone": 22, "by_their_bonds_alone": 100, "in_the_pure_crystal": 220}}}, "lowest_resonance": {"frequency_THz": 4.2}, "the_guest's_neighbours": [{"to": "2 O", "distance_Å": 1.86, "stretching_constant_eV_per_Å2": 10.3}, {"to": "1 O", "distance_Å": 1.98, "stretching_constant_eV_per_Å2": 6.2}, {"to": "1 O", "distance_Å": 1.99, "stretching_constant_eV_per_Å2": 3.4}, {"to": "1 O", "stretching_constant_eV_per_Å2": 1.0}, {"to": "1 O", "distance_Å": 2.31, "stretching_constant_eV_per_Å2": 0.4}], "Sn's_neighbours_in_the_pure_crystal": [{"to": "6 O", "stretching_constant_eV_per_Å2": 7.6}], "principal_stiffnesses_against_moving_that_atom_alone_eV_per_Å2": {"Ga": [10.0, 21.4, 22.9], "Sn in the pure crystal": [20.4, 24.5, 33.9]}}, "PBEsol": {"mean_conductivity_at_300_K_without_free_carriers_W_per_m_K": {"pure": 38.6, "1e17 per cm³": 38.6, "1e18 per cm³": 38.4, "1e19 per cm³": 36.4, "1e20 per cm³": 26.3, "1e21 per cm³": 11.5}, "defects_per_cm3_that_lower_it_by": {"a tenth": 1.9e+19, "half": 2.7e+20}, "with_1e20_defects_per_cm3": {"fall_at_300_K_percent": 32, "added_thermal_resistivity_at_300_K_m_K_per_kW": 12, "conductivity_at_300_K_with_part_of_the_scattering_W_per_m_K": {"the change of mass alone": 36.2, "the change of the bonds alone": 25.4}, "other_conductivities_W_per_m_K": {"across c, at 300 K": {"pure": 33.7, "with_defects": 23.8}, "along c, at 300 K": {"pure": 48.3, "with_defects": 31.1}, "at 200 K": {"pure": 65.4, "with_defects": 37.5}, "at 400 K": {"pure": 27.1, "with_defects": 20.3}, "at 600 K": {"pure": 16.9, "with_defects": 13.9}, "with boundaries that limit free paths to 20 nm, at 300 K": {"pure": 10.9, "with_defects": 8.76}, "with boundaries that limit free paths to 100 nm, at 300 K": {"pure": 20.7, "with_defects": 14.4}, "with boundaries that limit free paths to 1000 nm, at 300 K": {"pure": 31.4, "with_defects": 20.5}}, "below_which_half_of_the_heat_is_carried_by_relaxation_times_at_300_K": {"frequency_THz": {"pure": 3.0}, "free_path_nm": {"pure": 68}}, "mean_scattering_rates_of_phonons_at_300_K_per_ns": {"1.5 THz": {"by_the_defects": 3.1, "by_their_mass_alone": 0.16, "by_their_bonds_alone": 3.3, "in_the_pure_crystal": 19}, "2 THz": {"by_the_defects": 13, "by_their_mass_alone": 0.58, "by_their_bonds_alone": 16, "in_the_pure_crystal": 33}, "3 THz": {"by_the_defects": 67, "by_their_mass_alone": 5.0, "by_their_bonds_alone": 85, "in_the_pure_crystal": 65}, "4 THz": {"by_the_defects": 73, "by_their_mass_alone": 20, "by_their_bonds_alone": 78, "in_the_pure_crystal": 110}, "6 THz": {"by_the_defects": 90, "by_their_mass_alone": 20, "by_their_bonds_alone": 90, "in_the_pure_crystal": 170}, "8 THz": {"by_the_defects": 100, "by_their_mass_alone": 34, "by_their_bonds_alone": 110, "in_the_pure_crystal": 310}}}, "lowest_resonance": {"frequency_THz": 4.0}, "the_guest's_neighbours": [{"to": "2 O", "distance_Å": 1.87, "stretching_constant_eV_per_Å2": 9.8}, {"to": "1 O", "distance_Å": 1.98, "stretching_constant_eV_per_Å2": 3.7}, {"to": "1 O", "distance_Å": 1.98, "stretching_constant_eV_per_Å2": 6.0}, {"to": "1 O"}, {"to": "1 O", "distance_Å": 2.32, "stretching_constant_eV_per_Å2": 0.6}], "Sn's_neighbours_in_the_pure_crystal": [{"to": "6 O", "distance_Å": 2.07, "stretching_constant_eV_per_Å2": 7.3}], "principal_stiffnesses_against_moving_that_atom_alone_eV_per_Å2": {"Ga": [9.6, 19.7, 21.2], "Sn in the pure crystal": [18.6, 22.7, 31.2]}}}, "structure": {"host": {"cell_in_Å": {"r²SCAN": {"a": 4.765, "c": 3.207}, "HSE06": {"a": 4.756, "c": 3.194}, "PBEsol": {"a": 4.772, "c": 3.216}}, "sites_in_r²SCAN": [["Sn", "2a", 0.0, 0.0, 0.0], ["O", "4f", 0.3058, 0.3058, 0.0]], "starting_structure": "a measured one from the Crystallography Open Database"}, "the_guest's_place_in_r²SCAN_as_fractions_of_the_cell": [0.936, 0.996, 0.966], "nearby_atoms_in_r²SCAN_in_Å_from_the_guest_with_x_along_a_and_y_in_the_plane_of_a_and_b": [["Ga", 0.0, 0.0, 0.0], ["O", -1.15, -1.46, 0.12], ["O", -0.59, 1.01, -1.47], ["O", 1.74, 0.61, 0.76], ["O", -0.7, 0.87, 1.65], ["O", 1.16, -0.87, -1.44], ["O", 1.46, -0.58, 1.65], ["Sn", 0.32, 0.03, -3.06], ["Sn", 0.22, 0.11, 3.32], ["O", -3.03, 1.48, 0.09], ["Sn", -2.07, -2.36, -1.49], ["Sn", -2.09, 2.41, -1.5], ["O", -1.17, 3.33, 0.11]]}, "notes": {"on all the methods": ["These values are for this defect alone, spread at random, with no clusters or precipitates. The higher concentrations may be far more than the crystal can dissolve.", "A charged defect comes with free carriers or with other defects that balance its charge, and their own scattering is left out, as is any heat that carriers conduct. For a shallow dopant, the free carriers can scatter more than the dopant does.", "The charge's pull on the ions is included only within the supercell. In 16 tests in r²SCAN, carrying it on to 11 Å by Coulomb's law typically raised the added resistivity by about 10% (from −4 to +21%), so it's probably a little low here, unless other charges screen that pull. The rates at the lowest frequencies typically rose by half, and at most nearly threefold, while some others fell. In 56 more tests it moved the lowest resonance by over 10% in about a tenth, and at most by a factor of two.", "Spin–orbit coupling is left out.", "In r²SCAN, the added resistivity at 1e20 per cm³ changes by 2.1% without the finest mesh of wavevectors, by relaxation times, and by under 0.1% if the second neighbours' own force constants come from the strain alone.", "The pure crystal's own force constants and scattering rates were calculated once beforehand, in 563 core-hours, which the runs below leave out.", "VASP prints its BRMIX warning once in a charged cell's first, rough run, since that starts from neutral atoms' density. That one is harmless."]}, "run_times": ["r²SCAN relaxation in VASP (72 atoms): 1,042 s on 16 vCPUs (AMD EPYC).", "r²SCAN force constants in VASP, 4 runs (72 atoms): 496 to 2,208 s each on 16 vCPUs (AMD EPYC, Intel Xeon).", "the change in the force constants, and the supercell's stability, 4 runs: 2 to 4 s each on 4 vCPUs (AMD EPYC, Intel Xeon).", "r²SCAN relaxation in VASP, 2 runs (192 atoms): 1,392 to 7,745 s each on 32 vCPUs (AMD EPYC, Intel Xeon).", "r²SCAN force constants in VASP, 12 runs (192 atoms): 2,692 to 6,252 s each on 32 vCPUs (AMD EPYC, Intel Xeon).", "the T-matrix, and the Boltzmann equation in phono3py, 3 runs: 198 to 234 s each on 16 vCPUs (AMD EPYC, Intel Xeon).", "the scattering's phase shifts, for any resonances, 3 runs: 87 to 96 s each on 16 vCPUs (AMD EPYC).", "HSE06 relaxation in VASP (72 atoms): 1,090 s on 32 vCPUs (Intel Xeon).", "HSE06 force constants in VASP, 12 runs (72 atoms): 1,078 to 1,865 s each on 32 vCPUs (AMD EPYC, Intel Xeon).", "PBEsol relaxation in VASP (72 atoms): 222 s on 16 vCPUs (Intel Xeon).", "PBEsol force constants in VASP, 2 runs (72 atoms): 435 to 2,052 s each on 16 vCPUs (AMD EPYC)."]}